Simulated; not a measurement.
{"series": "The residual resistivity of metals with Ga on sites of the host, about 12 for each 100 of all the crystal's sites", "what_changes": "the host", "about": "These values are gathered from the members' own records, and the series may have further members that aren't given here. A pair of members is compared in the methods that have both. The methods disagree on it if two put it in opposite orders, each by more than any stated margin, and it's otherwise too close to tell if one is within that margin. Signs are counted likewise. A percentage is null where the mean size is within the margin. Agreement between methods doesn't show that they're right.", "quantities": [{"quantity": "the residual resistivity, in µΩ·cm", "methods_and_checks": ["The Kubo–Greenwood formula on plane-wave DFT in VASP, with our own extrapolation from an added scattering rate η to none, in three random supercells of about 200 sites, with their atoms at rest after relaxations by a learned potential and then PBEsol. The cells' scatter leaves a value unsure by several per cent or more, in all the methods alike, so close members' order is unsure. We didn't calculate whether a crystal would hold so much disorder. We compared about 680 of our results with about 3 defects for each 100 sites, in PBEsol, with the dilute limit by another method and program, which they needn't match exactly. In hosts with ample carriers, about 530 defects with no spin gave a median of 0.99 times that limit, with four fifths between 0.78 and 1.22 times, and all between 0.3 and 2.5. Another 70 weak scatterers, whose limit is under 5 µΩ·cm, gave 0.8 to 2.3 times, and 34 that were run with spin 0.2 to 1.9. In semimetals and other hosts with few carriers, 46 gave 0.1 to 3.3 times. That leaves out the cases that we call unresolved and ten whose guests lay in another place, and no larger amount was compared. The functionals share these errors, so their spread is no bound on them. This method narrowly passed its lab check on crystals. r²SCAN (or PBEsol, for three with moments) was off by a factor of 1.32 on average, where our limit for passing is 1.35, against the measured residual resistivities of 21 crystals with 2 to 26% of vacancies or solutes. It gave 0.6 to 1.3 times the measured value, but 3.5 times for one nitride whose perfect crystal is unstable. It put in the right order all ten pairs that differ only in amount, and whose measured values differ by over 20%. None had interstitials or exchanged atoms, and none was of NiAl, TiN, Ru, Mo, Rh or Ir."], "members": [{"member": "Cu (fcc), with 12.0 for each 100 of all its sites", "r²SCAN": 9.2, "PBEsol": 8.8, "LDA": 8.8}, {"member": "Ir (fcc), with 12.0 for each 100 of all its sites", "r²SCAN": 52.6, "PBEsol": 51.3, "LDA": 50.6}, {"member": "Mo (bcc), with 12.0 for each 100 of all its sites", "r²SCAN": 84.2, "PBEsol": 81.2, "LDA": 80.1}, {"member": "Rh (fcc), with 12.0 for each 100 of all its sites", "r²SCAN": 41.5, "PBEsol": 41.1, "LDA": 40.8}, {"member": "Ru (hcp), with 12.0 for each 100 of all its sites", "r²SCAN": 74.1, "PBEsol": 73.4, "LDA": 72.7}, {"member": "Ta (bcc), with 12.0 for each 100 of all its sites", "r²SCAN": 65.1, "PBEsol": 61.9, "LDA": 60.3}, {"member": "W (bcc), with 12.0 for each 100 of all its sites", "note": "Spin–orbit coupling, which these values lack, raised the resistivity of a lone defect of their sort by 44% in our other runs.", "r²SCAN": 132.0, "PBEsol": 119.0, "LDA": 111.0}], "agreement": {"margin": 2.0, "all methods": {"on_each_member's_sign": {"agree": 7, "disagree": 0}, "on_each_pair's_order": {"agree": 21, "disagree": 0}}, "PBEsol against r²SCAN": {"on_each_member's_sign": {"agree": 7, "disagree": 0}, "on_each_pair's_order": {"agree": 21, "disagree": 0}, "mean_difference": -3.14, "mean_absolute_difference_as_percent_of_the_mean_size": 4.8, "mean_absolute_difference_in_changes_between_members_as_percent_of_their_mean_size": 9.6}, "LDA against r²SCAN": {"on_each_member's_sign": {"agree": 7, "disagree": 0}, "on_each_pair's_order": {"agree": 21, "disagree": 0}, "mean_difference": -4.91, "mean_absolute_difference_as_percent_of_the_mean_size": 7.5, "mean_absolute_difference_in_changes_between_members_as_percent_of_their_mean_size": 15.3}}}]}